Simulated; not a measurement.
{"formula": "BaMn2TiSi2O10", "space_group": "P2_1/m", "property": "Bader charges", "method": {"name": "r²SCAN+U (U = 1.7 eV on Mn and 1.4 eV on Ti), with Bader's analysis of the density", "program": "our DFT code", "known_error": "In our tests on over 100 crystals, our DFT code's and VASP's mean charges of an element differed by 0.01 e in the median, and by about 0.3 e at most, in perchlorates, where our DFT code's match a calculation with all the electrons."}, "notes": ["Sites are numbered by element in the order of the structure's list, and are given only where an element's atoms differ by 0.05 e or more.", "A Bader charge is not an oxidation state: in a salt it's usually smaller, and in an alloy it also counts how the atoms share the space.", "Our own script averages the atoms' charges, and gives any maximum of the density on a bond between two like atoms of a non-metal or metalloid to those atoms.", "The remaining notes are on the crystal's structure and ground state.", "In our tests on oxides, the gap in r²SCAN with a U missed measured ones by 0.5 eV on average, and was about as often too wide as too narrow.", "r²SCAN+U can choose the wrong magnetic order, or give one to a crystal that really has none."], "caution": "The crystal's structure or ground state is in some doubt; see the notes after the results.", "structure": {"cell": {"a": 5.32, "b": 6.832, "c": 11.182, "beta": 94.9}, "sites": [["Ba", "2e", 0.2679, 0.25, 0.4333], ["Mn", "2a", 0, 0, 0], ["Mn", "2e", 0.4956, 0.25, 1.0004], ["Ti", "2e", 0.7765, 0.25, 0.6672], ["Si", "4f", 0.2932, 0.5194, 0.7541], ["O", "2e", 0.1872, 0.25, 0.0692], ["O", "2e", 0.6832, 0.25, 0.2644], ["O", "2e", 0.7973, 0.25, 0.5156], ["O", "2e", 0.8044, 0.25, 0.9321], ["O", "4f", 0.0087, 0.0424, 0.7125], ["O", "4f", 0.3511, 0.0136, 0.899], ["O", "4f", 0.5009, 0.5632, 0.3298]], "relaxed_in": "r²SCAN+U (U = 1.7 eV on Mn and 1.4 eV on Ti)", "starting_structure": "a calculated one from the Alexandria database"}, "values": {"mean_charges_e": {"Ba": 1.69, "Mn": 1.82, "Ti": 2.35, "Si": 3.33, "O": -1.43}, "charges_of_unlike_sites_e": {"Mn1": 1.77, "Mn2": 1.87, "O1": -1.1, "O2": -1.7, "O3": -1.14, "O4": -1.13, "O5": -1.54, "O6": -1.54, "O7": -1.55}, "mean_basin_volumes_Å3": {"Ba": 24.8, "Mn": 8.9, "Ti": 7.3, "Si": 2.7, "O": 14.7}}, "ground_state": {"method": "r²SCAN+U", "program": "our DFT code", "energy_above_hull_meV_per_atom": 87, "magnetic_order": "ferromagnetic", "kind_of_order_is_decided_in_this_method": false}, "notes_on_the_results": {"notes": ["The remaining notes are on the crystal's structure and ground state.", "The magnetic order is undecided, since the lowest states are too close to rank with confidence."]}, "run_times": {"this_property": ["Our DFT code, r²SCAN+U single point with Bader charges (32 atoms, 112 k-points, spin-polarised): 85 s on 16 vCPUs (AMD EPYC)."]}}